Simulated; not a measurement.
{"step": "SiF3N(CH3)2* → SiF2N(CH3)2* + F*", "face": "hexagonal MoSi₂(10-11)", "about": "Part of a network of reactions for the thermal atomic layer deposition of MoSi2 on itself. The slab was cut from the crystal at rev-vdW-DF2's lattice (a = 4.612, c = 6.600 Å), and is 6.8 Å thick, with its lowest 45% of atoms held and Si outermost. In rev-vdW-DF2 it had the lowest surface energy, by only 0.7%, of 24 endings of 6 low-index faces that aren't polar, each in its smallest cell, at chemical potentials midway between those of the film's equilibria with its two neighbouring solids. In rev-vdW-DF2's tests of this slab with Cl, CO and an adatom, a finer k-mesh than the energies' moved an energy of adsorption by up to 0.02 eV (1.5%), a wider cell (where the site was the same) by 0.02 eV (1.3%), and more held layers by 0.03 eV (2.0%), where the percentages are of those energies' mean size. The solid MoSi2 of a cycle's reactions is the usual form, against which this one's static energy is +0.028 eV an atom in rev-vdW-DF2. The film is taken to be this form of the crystal, though it may grow in another, or be amorphous.", "method": "Plane-wave PAW DFT in our DFT code. rev-vdW-DF2 made the structures and vibrations, from starts that learned potentials proposed, and r²SCAN+rVV10, optB88-vdW and RPBE are single points on those structures. optB88-vdW is close kin to rev-vdW-DF2, so their agreement shows little, and RPBE has no dispersion, so it binds large fragments too weakly. A star marks what is adsorbed. Each fragment is alone in its cell on a clean face, where a film that grows is crowded and rough. Energies are electronic, with no zero-point energy unless they say so. The slab is Mo18Si42, with its lowest 27 atoms held, in a cell of 1.07 nm² by 25 Å, with a dipole correction. Its k-mesh is 2×2 shifted for structures and 3×3 for energies, which are extrapolated from a Gaussian smearing of 0.2 eV. Each energy had a search for lower electronic states. rev-vdW-DF2's also tested for a magnet, and the other methods have spin only where it found one. Wavenumbers are with the slab held still, so by the reduced mass the stretch of a bond to one of its atoms is too low, by up to about half where that atom is much the lighter. Reactants and products are each at their lowest found, and apart, from runs that aren't among those timed here. For a metal complex that any cycle doses, a whole silane, H2, O2, O3 and N2O, that is only among the forms in which it lands from the gas. Free molecules and solids were relaxed in rev-vdW-DF2 too, in cells and meshes of their own, and each method has one cutoff for them and the slab. Atoms count as bonded within 1.22 times the sum of their covalent radii plus 0.1 Å, and hollows of different stacking aren't told apart.", "search": "The learned potential PET-MAD began 18 scans and 40 guesses with the bonds half made, and refined the lowest, which it also tried at 24 other places. Another learned potential climbed from 32 copies of the lowest tops. DFT tried 3 of the lowest paths, and a lower one may exist. Moves between sites and conformers are taken to be faster than the step. One calculator jumped between all these structures, which is the likely cause of any warning on its trajectory's energy.", "known_errors": ["Against 15 barriers of small molecules on Ru, Rh, Ir and NiAl, derived from measurements (three are those of functionals that match molecular beams, one of them RPBE), the mean absolute error was 0.41 eV (46% of the mean size) in rev-vdW-DF2, 0.50 (55%) in r²SCAN+rVV10, 0.35 (39%) in optB88-vdW and 0.16 (18%) in RPBE. On average rev-vdW-DF2 put the 7 from the gas 0.56 eV (77%) too low, the 5 splittings on the surface 0.29 eV (31%) too low and the 3 recombinations 0.28 eV (22%) too high. In rev-vdW-DF2, 29 differences between them of over 0.2 eV (0.87 on average) were 58% off, and 86% had the right sign. So rev-vdW-DF2 missed our pass mark (0.2 eV and 25%, with differences under 50% off and 85% right in sign). RPBE met it. Trends between faces are barely tested. No measured case had a halogen, a precursor or a large ligand, or was on Mo or a silicide.", "A random 162 steps were searched again on PET-MAD alone, about three times as hard and from another seed. In rev-vdW-DF2 its top was over 0.1 eV lower (about 14% of a typical barrier) in 24, and that much higher in 11. Only 10 of the lower ones were converged saddles that lead to the products, and those were at most 0.5 eV lower.", "As a test of the program alone, VASP made r²SCAN+rVV10 single points on the same structures for 1099 steps of smaller fragments without spin. Its barriers differed from our DFT code's by a mean 0.004 eV (0.6% of their mean size), and by at most 0.03."], "outcome": "The top is a saddle that was converged on DFT's forces, with a negative curvature along its mode. DFT relaxations from its two sides gave the structures before and after it. Those could stop at 0.05 eV/Å, so either may be a shelf and no true minimum.", "top_above_the_reactants_eV": {"r²SCAN+rVV10": 0.99, "optB88-vdW": 1.07, "RPBE": 1.47}, "top_above_the_free_molecule_eV": {"r²SCAN+rVV10": 0.44, "optB88-vdW": 0.43, "RPBE": 1.72, "signs": "agree"}, "reaction_energy_eV": {"rev-vdW-DF2": -0.66, "r²SCAN+rVV10": -0.74, "optB88-vdW": -0.53, "RPBE": -0.16, "range": "0.58 eV, 111% of their mean size (0.21 eV without RPBE)", "signs": "agree"}, "rates": {"about": "By transition-state theory, at kT/h over the highest in free energy of the top and the two sides, with no tunnelling, diffusion or count of equivalent paths. Where two fragments meet, a constant is per site, and is to be multiplied by both coverages. The adsorbate's atoms vibrate harmonically on a rigid slab, with imaginary modes and those under 50 cm⁻¹ raised to that, which understates the entropy of what is loosely bound.", "°C": [200, 300, 400], "forward": {"rev-vdW-DF2_zero_point_change_to_the_top_eV": -0.01, "rev-vdW-DF2_prefactor_over_the_top_at_300_°C_per_s": "4.2e+10", "log10_rate_constant_per_s": {"rev-vdW-DF2": [0.4, 2.2, 3.4], "r²SCAN+rVV10": [0.2, 2.0, 3.3], "optB88-vdW": [-0.7, 1.3, 2.6], "RPBE": [-4.9, -2.2, -0.3], "range": [5.3, 4.4, 3.7], "range_without_RPBE": [1.1, 0.9, 0.8]}}, "backward": {"rev-vdW-DF2_zero_point_change_to_the_top_eV": 0.0, "rev-vdW-DF2_prefactor_over_the_top_at_300_°C_per_s": "4.1e+12", "log10_rate_constant_per_s": {"rev-vdW-DF2": [-4.7, -1.7, 0.4], "r²SCAN+rVV10": [-5.8, -2.6, -0.3], "optB88-vdW": [-4.4, -1.4, 0.7], "RPBE": [-4.7, -1.7, 0.5], "range": [1.4, 1.2, 1.0], "range_without_RPBE": [1.4, 1.2, 1.0]}}, "from_the_gas": {"about": "Of an ideal gas that is trapped at every collision, and then either leaves or takes this step, on 15 sites a nm².", "collisions_per_site_and_s_at_10_Pa": [7100.0, 6500.0, 6000.0], "log10_chance_per_collision": {"rev-vdW-DF2": [-11.4, -10.4, -9.7], "r²SCAN+rVV10": [-11.2, -10.3, -9.5], "optB88-vdW": [-11.2, -10.2, -9.5], "RPBE": [-24.9, -21.6, -19.2], "range": [13.7, 11.4, 9.7], "range_without_RPBE": [0.2, 0.2, 0.2]}}}, "in_rev-vdW-DF2": {"apart": {"SiF3N(CH3)2*": "no bond to the slab", "SiF2N(CH3)2*": "N to 1 Si; Si to 1 Mo and 1 Si", "F*": "F to 1 Si"}, "along_the_path": {"before": {"eV_against_the_top_on_the_structures_mesh": -0.91, "parting_Si10–F11_Å": 1.59, "bonded": "no bond to the slab"}, "top": {"eV_against_the_top_on_the_structures_mesh": 0.0, "parting_Si10–F11_Å": 1.96, "bonded": "N to 1 Si; Si to 2 Si; F to 1 Si"}, "after": {"eV_against_the_top_on_the_structures_mesh": -0.28, "parting_Si10–F11_Å": 2.83, "bonded": "N to 1 Si; Si to 2 Si; F to 1 Si"}}, "at_the_top": {"bonds_to_the_slab_Å": {"N5–Si(s)": [1.96], "Si10–Si(s)": [2.37, 2.84], "F11–Si(s)": [2.1]}, "own_bonds_Å": {"C1–N5": 1.5, "N5–C6": 1.5, "N5–Si10": 1.88, "Si10–F11": 1.96, "Si10–F12": 1.61, "Si10–F13": 1.64}, "bader_charge_e": -0.91, "bader_charges_e": {"C1": 0.26, "N5": -1.5, "C6": 0.28, "Si10": 2.36, "F11": -0.85, "F12": -0.84, "F13": -0.86}, "work_function_eV": {"clean": 5.07, "with_it": 4.8}, "largest_move_of_a_slab_atom_Å": 0.33, "wavenumbers_cm-1": "150i 57 70 92 115 152 196 209 235 239 257 289 323 329 364 403 428 519 552 745 848 867 984 1079 1095 1150 1205 1385 1414 1424 1428 1446 1451 2939 2946 3013 3019 3060 3078", "structure_Å": "C1 0.00 0.00 2.57; H2 0.08 -0.15 3.66; H3 -1.01 0.37 2.33; H4 0.75 0.72 2.25; N5 0.21 -1.32 1.89; C6 -0.87 -2.24 2.34; H7 -0.86 -2.30 3.44; H8 -1.84 -1.84 2.00; H9 -0.72 -3.24 1.93; Si10 1.95 -2.03 2.05; F11 2.41 -0.34 1.18; F12 2.79 -1.40 3.27; F13 1.53 -3.40 2.85; Si(s) 0.26 -1.16 -0.06; Si(s) 2.49 -3.07 -0.01; Si(s) 2.51 -0.02 -0.89"}}, "notes": ["SiF3N(CH3)2* is taken as it lands from the gas, with no full bond from its Si to the slab. A form with one may be much lower, and may be the one in which it lands on another face.", "In RPBE the reactant lies above the free molecule at this structure, so that method's rates here mean little."], "run_times": ["a search for a fragment's poses with the learned potential PET-MAD (73 atoms): 590 s on 16 vCPUs (AMD EPYC).", "a search for a step's saddles with the learned potential PET-MAD (73 atoms): 2,570 s on 16 vCPUs (Intel Xeon).", "rev-vdW-DF2 search for a saddle and its ends in our DFT code, with the learned potential PET-MAD choosing the steps, 2 runs (73 atoms): 283 to 582 s each on 16 vCPUs (AMD EPYC, Intel Xeon).", "rev-vdW-DF2 relaxation of a slab in our DFT code (60 atoms): 35 s on 16 vCPUs (Intel Xeon).", "rev-vdW-DF2 single point on a slab in our DFT code, with a search for lower electronic states, 3 runs (60 to 73 atoms): 21 to 448 s each on 16 vCPUs (AMD EPYC, Intel Xeon).", "r²SCAN+rVV10 single point on a slab in our DFT code, with a search for lower electronic states, 2 runs (60 to 73 atoms): 94 to 133 s each on 16 vCPUs (Intel Xeon).", "optB88-vdW single point on a slab in our DFT code, with a search for lower electronic states, 2 runs (60 to 73 atoms): 34 to 38 s each on 16 vCPUs (AMD EPYC, Intel Xeon).", "RPBE single point on a slab in our DFT code, with a search for lower electronic states, 2 runs (60 to 73 atoms): 33 to 77 s each on 16 vCPUs (Intel Xeon).", "searches for saddles and their ends with a learned potential, and not DFT (73 atoms): 19 s on one shared H100.", "rev-vdW-DF2 force constants of an adsorbate by finite differences in our DFT code, 3 runs (73 atoms): 399 to 850 s each on 16 vCPUs (AMD EPYC, Intel Xeon)."]}